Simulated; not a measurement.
{"formula": "Y2Co3", "space_group": "Cmce", "property": "electric field gradients and quadrupole couplings", "method": {"name": "r²SCAN", "program": "dft", "known_error": "In our tests on 74 crystals, none a known magnet or with a U, 83 quadrupole couplings lay typically 10% from the measured ones, but small ones can be far off, and in four salts with nearly degenerate d orbitals Fe's Mössbauer splittings were mostly 1.6 to 3 times too large."}, "notes": ["The gradients are for atoms at rest. Vzz is the tensor's principal value of largest size. A coupling is the size of eQVzz/h, for the isotope's tabulated quadrupole moment Q (Stone, IAEA, INDC(NDS)-0833, 2021). A site's number counts its element's sites in the structure's order.", "The gradients are those of the magnetic state, whose order, uneven filling of the orbitals or slight distortion can give a site a gradient or an asymmetry that the structure's symmetry forbids. Where it makes a site's atoms differ, the largest is given. An NQR line leaves out the hyperfine field of that order, which would split it.", "The remaining notes are on the crystal's structure and ground state.", "r²SCAN puts the magnetic metals Cr, Fe and Co too low in energy beside many of their compounds, so one that has been made can seem unstable, most of all where that element is among its competing phases.", "r²SCAN can give a metal moments that are too large, or that the real one lacks, and can choose the wrong order."], "caution": "Some of these results are doubtful; see the notes after them.", "structure": {"cell": {"a": 5.863, "b": 9.148, "c": 6.74}, "sites": [["Y", "8f", 0, 0.1725, 0.4066], ["Co", "4a", 0, 0, 0], ["Co", "8e", 0.25, 0.4311, 0.25]], "relaxed_in": "r²SCAN", "starting_structure": "a calculated one, made by putting other elements into a structure from the Materials Project or the Crystallography Open Database and relaxing it with the learned potential PET-OMat"}, "values": {"sites": {"Y": {"Vzz_1e21_V_per_m2": -3.04, "asymmetry": 0.2}, "Co1": {"Vzz_1e21_V_per_m2": 3.37, "asymmetry": 0.38, "Vzz_axis": "at 89° to its shortest bond (to Co)", "isotope": "59Co", "quadrupole_coupling_size_MHz": 34.3, "highest_NQR_line_MHz": 7.24}, "Co2": {"Vzz_1e21_V_per_m2": -3.0, "asymmetry": 0.18, "Vzz_axis": "at 67° to its shortest bond (to Co)", "isotope": "59Co", "quadrupole_coupling_size_MHz": 30.5, "highest_NQR_line_MHz": 6.51}}}, "ground_state": {"method": "r²SCAN", "program": "dft", "energy_above_hull_meV_per_atom": 13, "magnetic_order": "antiferromagnetic"}, "notes_on_the_results": {"notes": ["By Löwdin's projections, Co1's d orbitals hold 7.76 electrons, and dxy + dx²−y² − (dxz + dyz)/2 − dz² is −0.09, with z along the axis of Vzz; Co2's d orbitals hold 7.84 electrons, and dxy + dx²−y² − (dxz + dyz)/2 − dz² is −0.04, with z along the axis of Vzz. These counts move charge from anions to cations, so they compare only between sites with like neighbours, and to about 0.03 electron. A positive imbalance makes Vzz more positive, but uneven p orbitals, which aren't counted, often outweigh it.", "At Y, a coarser mesh of k-points may change the gradient by up to a quarter, or by 0.04 × 10²¹ V/m² where it is small."]}, "run_times": {"this_property": ["r²SCAN single point with electric field gradients, 2 runs (20 atoms, spin-polarised): 81 s (240 k-points) and 2.8 min (540 k-points) on 16 vCPUs (AMD EPYC).", "r²SCAN single point (20 atoms, 240 k-points, spin-polarised): 94 s on 16 vCPUs (AMD EPYC).", "Together these used 92 vCPU-minutes."]}}